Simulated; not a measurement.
{"formula": "BN", "crystal": "cubic BN", "space_group": "F-43m", "property": "how much a point defect lowers the lattice thermal conductivity", "of": {"defect": "Cu between the atoms", "charge": 1, "unpaired_electrons": 0, "masses_amu": {"Cu": 63.5}, "1e20_per_cm3_as_percent_of_the_atoms": 0.059}, "series": ["Defects between the atoms in cubic BN, at a charge of +1, as scatterers of heat", "Cu between the atoms in cubic BN, at each charge, as a scatterer of heat", "Cu between the atoms in different crystals, at a charge of +1, as a scatterer of heat"], "method": {"programs": "VASP 6.6.1 for the forces, phono3py 4.13 for three-phonon scattering and the Boltzmann equation, FourPhonon 1.3 for four-phonon scattering, and our own scripts for the sum over the three lowest branches, isotope scattering (by Tamura's formula), relaxations, force constants and T-matrix", "steps": ["The defect's spin and starting structure were taken from a separate search of ours in VASP, among several structures.", "It was relaxed in r²SCAN in supercells of 64 and 216 sites, and from r²SCAN's structure in HSE06 and in PBEsol in 64, each at that method's own lattice constants, in a uniform background charge. Since one k-point can distort a defect in the small supercell, r²SCAN relaxed it there with 4 symmetric ones, and the force that one alone then leaves was taken out of the other two methods' first relaxations. Its distances and stretching constants are given for the large supercell in r²SCAN, and for the small one in the other two.", "In each of those, force constants were calculated for the guest and its first neighbours, and for any far-moved or spin-bearing atoms and their neighbours, by moves of ±0.02 Å, with symmetry used for equivalent atoms. In r²SCAN's small supercell that was done for the nearest 18 atoms, out to about the second neighbours, and every method takes the outer ones' part from there. HSE06 and PBEsol take the change from the small supercell to the large one from r²SCAN. Further out, to about 7 Å, the change in the force constants comes from the defect's strain and the pure crystal's third-order constants.", "Each phonon's rate of scattering is the T-matrix's, which holds to all orders for one defect in an endless crystal (after Mingo and others, 2010). It's averaged over the defect's orientations, multiplied by the concentration, and added to the phonon's other rates. A rate that is given for a frequency is a weighted mean over the phonons within about 12% of it, each scaled to it as the fourth power (or within about 20% and as the square, for the pure crystal's). So near a sharp resonance it can be far from the rate at that very frequency. Mass and bonds interfere, so their separate parts don't add up to the whole. A resonance here is a frequency at which one scattering channel's phase shift rises through an odd multiple of π/2, where that channel scatters as strongly as it can. It may be sharp or very broad, and is counted only if the shift goes on by at least 0.1π before it falls back. The shifts are found with the crystal's spectrum smoothed over about 0.2% of its highest frequency, so a resonance that needs a sharper feature of that spectrum, such as a flat band's edge, isn't counted. In 200 tests on coarser grids of frequencies and wavevectors, 96% gave the same result within 3%. In the others the lowest resonance moved by up to 60%, or was found on only one grid.", "The pure crystal was relaxed in each method, at 0 K and with no thermal expansion. HSE06's was relaxed in r²SCAN with the hybrid's change in the forces and stress added, as found in a supercell of 64 atoms.", "Its harmonic force constants come from moving each atom by ±0.02 Å, in r²SCAN in a supercell of 216 atoms. HSE06's and PBEsol's are those, plus the method's own difference from r²SCAN in 64 atoms. Each supercell has one k-point, away from Γ, and a cutoff of 420 eV. The dipoles' long-range part has VASP's Born charges in PBEsol, and the electronic permittivity in r²SCAN from our DFT code. It's multiplied by 0.97 in HSE06 and 0.83 in PBEsol, as fitted to their distant force constants.", "Its third- and fourth-order constants were fitted to the forces in small, randomly shaken supercells, in r²SCAN and in PBEsol. HSE06 has no fit of its own. It takes r²SCAN's, with the third order multiplied by 1.06, the ratio of the two methods' cubic forces in one shaken supercell.", "The conductivity is the lattice's alone, with three-phonon, four-phonon and natural isotope scattering, and is a mean over directions unless one is named. Relaxation times were summed over a mesh of 29,791 wavevectors, except in the three lowest branches, which our own script summed over 6,000 distinct ones that crowd towards Γ. There the three- and four-phonon rates are interpolated, with the three-phonon ones near Γ calculated on meshes two and four times as fine. For longer waves than were calculated, both are taken to fall as the square of the frequency. What the full solution of the Boltzmann equation adds to the relaxation times' result was taken from a mesh of 9,261 wavevectors, and the tunnelling between branches was added."], "known_error": "This method missed our pass mark against measurements at 300 K. For 11 impurities that give few free carriers, r²SCAN's added thermal resistivity is typically off by a factor of 1.6, either way, where the mark was 1.5. The worst three are off by 2.5 to 3, and the conductivity itself typically by 22%. Of 21 pairs of their samples that differ clearly, 15 are in the right order. A twelfth impurity gave no result. No interstitial is in that check. It's much worse for dopants that give free carriers. For five in Si, 3C-SiC and GaN, the measured added resistivity is typically four times r²SCAN's, and can be far more, probably because the carriers' own scattering is left out. So these values aren't those of a crystal with that many free carriers. The change in the force constants is cut off beyond the nearest atoms, in every method alike. Against r²SCAN's own forces for a frozen sound wave, on ten dopants, that put the bonds' part of the scattering off by about 10% in the middle of the acoustic band, and by a typical factor of 1.5 (2.7 at worst) at the lowest frequencies tested, either way. Against published calculations of 12 defects, r²SCAN's added resistivity is within 40% for nine. For three shallow dopants it's about two to four times smaller than theirs, which we haven't explained."}, "results": {"r²SCAN": {"mean_conductivity_at_300_K_without_free_carriers_W_per_m_K": {"pure": 788, "1e17 per cm³": 782, "1e18 per cm³": 747, "1e19 per cm³": 577, "1e20 per cm³": 220, "1e21 per cm³": 48.9}, "defects_per_cm3_that_lower_it_by": {"a tenth": 2.3e+18, "half": 3.3e+19}, "with_1e20_defects_per_cm3": {"fall_at_300_K_percent": 72, "added_thermal_resistivity_at_300_K_m_K_per_kW": 3.3, "conductivity_at_300_K_with_part_of_the_scattering_W_per_m_K": {"the change of the bonds alone, as if the guest had no mass": 220}, "other_conductivities_W_per_m_K": {"at 200 K": {"pure": 1530, "with_defects": 249}, "at 400 K": {"pure": 588, "with_defects": 216}, "at 600 K": {"pure": 414, "with_defects": 198}, "with boundaries that limit free paths to 20 nm, at 300 K": {"pure": 67.5, "with_defects": 50.9}, "with boundaries that limit free paths to 100 nm, at 300 K": {"pure": 216, "with_defects": 111}, "with boundaries that limit free paths to 1000 nm, at 300 K": {"pure": 535, "with_defects": 168}}, "below_which_half_of_the_heat_is_carried_by_relaxation_times_at_300_K": {"frequency_THz": {"pure": 11}, "free_path_nm": {"pure": 270}}, "mean_scattering_rates_of_phonons_at_300_K_per_ns": {"3 THz": {"by_the_defects": 18, "by_their_bonds_alone": 6.6, "in_the_pure_crystal": 5.4}, "4 THz": {"by_the_defects": 740, "by_their_bonds_alone": 35, "in_the_pure_crystal": 9.0}, "6 THz": {"by_the_defects": 81, "by_their_bonds_alone": 680, "in_the_pure_crystal": 19}, "8 THz": {"by_the_defects": 60, "by_their_bonds_alone": 250, "in_the_pure_crystal": 27}, "12 THz": {"by_the_defects": 130, "by_their_bonds_alone": 160, "in_the_pure_crystal": 39}, "16 THz": {"by_the_defects": 190, "by_their_bonds_alone": 170, "in_the_pure_crystal": 69}}}, "lowest_resonance": {"frequency_THz": 2.3}, "the_guest's_neighbours": [{"to": "3 N", "distance_Å": 1.77, "stretching_constant_eV_per_Å2": 24.0}, {"to": "3 B", "distance_Å": 1.83, "stretching_constant_eV_per_Å2": 12.8}], "principal_stiffnesses_against_moving_that_atom_alone_eV_per_Å2": {"Cu": [5.3, 44.1, 44.1]}}, "HSE06": {"mean_conductivity_at_300_K_without_free_carriers_W_per_m_K": {"pure": 879, "1e17 per cm³": 872, "1e18 per cm³": 830, "1e19 per cm³": 633, "1e20 per cm³": 235, "1e21 per cm³": 50.8}, "defects_per_cm3_that_lower_it_by": {"a tenth": 2.2e+18, "half": 3e+19}, "with_1e20_defects_per_cm3": {"fall_at_300_K_percent": 73, "added_thermal_resistivity_at_300_K_m_K_per_kW": 3.1, "conductivity_at_300_K_with_part_of_the_scattering_W_per_m_K": {"the change of the bonds alone, as if the guest had no mass": 231}, "other_conductivities_W_per_m_K": {"at 200 K": {"pure": 1720, "with_defects": 257}, "at 400 K": {"pure": 651, "with_defects": 232}, "at 600 K": {"pure": 460, "with_defects": 216}, "with boundaries that limit free paths to 20 nm, at 300 K": {"pure": 69.4, "with_defects": 52.6}, "with boundaries that limit free paths to 100 nm, at 300 K": {"pure": 226, "with_defects": 116}, "with boundaries that limit free paths to 1000 nm, at 300 K": {"pure": 579, "with_defects": 177}}, "below_which_half_of_the_heat_is_carried_by_relaxation_times_at_300_K": {"frequency_THz": {"pure": 11}, "free_path_nm": {"pure": 310}}, "mean_scattering_rates_of_phonons_at_300_K_per_ns": {"3 THz": {"by_the_defects": 33, "by_their_bonds_alone": 9.8, "in_the_pure_crystal": 4.7}, "4 THz": {"by_the_defects": 1200, "by_their_bonds_alone": 62, "in_the_pure_crystal": 8.4}, "6 THz": {"by_the_defects": 63, "by_their_bonds_alone": 790, "in_the_pure_crystal": 16}, "8 THz": {"by_the_defects": 56, "by_their_bonds_alone": 180, "in_the_pure_crystal": 23}, "12 THz": {"by_the_defects": 130, "by_their_bonds_alone": 140, "in_the_pure_crystal": 35}, "16 THz": {"by_the_defects": 180, "by_their_bonds_alone": 170, "in_the_pure_crystal": 65}}}, "lowest_resonance": {"frequency_THz": 2.1}, "the_guest's_neighbours": [{"to": "3 N", "distance_Å": 1.76, "stretching_constant_eV_per_Å2": 25.1}, {"to": "3 B"}], "principal_stiffnesses_against_moving_that_atom_alone_eV_per_Å2": {"Cu": [5.2, 45.2, 45.2]}}, "PBEsol": {"no_result": "Set in the endless crystal, the defect's force constants in PBEsol leave one distortion unstable, though the supercell showed no clear instability. So it lies too near an instability for harmonic scattering rates."}}, "structure": {"host": {"cell_in_Å": {"r²SCAN": {"a": 3.613}, "HSE06": {"a": 3.597}, "PBEsol": {"a": 3.607}}, "sites_in_r²SCAN": [["B", "4a", 0.0, 0.0, 0.0], ["N", "4c", 0.25, 0.25, 0.25]], "starting_structure": "a measured one from the Crystallography Open Database"}, "the_guest's_place_in_r²SCAN_as_fractions_of_the_cell": [0.126, 0.126, 0.626], "nearby_atoms_in_r²SCAN_in_Å_from_the_guest_with_x_along_a_and_y_in_the_plane_of_a_and_b": [["Cu", 0.0, 0.0, 0.0], ["N", -1.6, 0.39, 0.64], ["N", 0.64, -1.6, 0.39], ["N", 0.39, 0.64, -1.6], ["B", -0.72, -0.34, 1.65], ["B", -0.34, 1.65, -0.72], ["B", 1.65, -0.72, -0.34], ["N", -1.34, -1.34, -1.34], ["B", 1.35, 1.35, 1.35], ["N", 0.41, 0.46, 2.31], ["N", 0.46, 2.31, 0.41], ["N", 2.31, 0.41, 0.46], ["B", -2.34, -0.48, -0.41], ["B", -0.41, -2.34, -0.47], ["B", -0.47, -0.41, -2.34]]}, "notes": {"on all the methods": ["These values are for this defect alone, spread at random, with no clusters or precipitates. The higher concentrations may be far more than the crystal can dissolve.", "A charged defect comes with free carriers or with other defects that balance its charge, and their own scattering is left out, as is any heat that carriers conduct. For a shallow dopant, the free carriers can scatter more than the dopant does.", "The charge's pull on the ions is included only within the supercell. In 16 tests in r²SCAN, carrying it on to 11 Å by Coulomb's law typically raised the added resistivity by about 10% (from −4 to +21%), so it's probably a little low here, unless other charges screen that pull. The rates at the lowest frequencies typically rose by half, and at most nearly threefold, while some others fell. In 56 more tests it moved the lowest resonance by over 10% in about a tenth, and at most by a factor of two.", "Spin–orbit coupling is left out.", "In r²SCAN, the added resistivity at 1e20 per cm³ changes by 1.7% without the finest mesh of wavevectors, by relaxation times, and by under 0.1% if the second neighbours' own force constants come from the strain alone.", "In the small supercell, one k-point leaves a force of up to 0.14 eV/Å in r²SCAN on the structure that was relaxed with several. So the defect feels its periodic images strongly there, and the other methods' differences from r²SCAN are less sure.", "The pure crystal's own force constants and scattering rates were calculated once beforehand, in 86 core-hours, which the runs below leave out.", "VASP prints its BRMIX warning once in a charged cell's first, rough run, since that starts from neutral atoms' density. That one is harmless."]}, "run_times": ["r²SCAN relaxation in VASP, 3 runs (65 atoms): 142 to 692 s each on 32 vCPUs (AMD EPYC, Intel Xeon).", "r²SCAN relaxation in VASP, 3 runs (65 to 217 atoms): 87 to 1,938 s each on 16 vCPUs (AMD EPYC, Intel Xeon).", "r²SCAN force constants in VASP, 4 runs (65 to 217 atoms): 926 to 2,771 s each on 16 vCPUs (AMD EPYC, Intel Xeon).", "the change in the force constants, and the supercell's stability, 5 runs: 1 to 2 s each on 4 vCPUs (AMD EPYC, Intel Xeon).", "the T-matrix, and the Boltzmann equation in phono3py, 2 runs: 235 to 285 s each on 16 vCPUs (Intel Xeon).", "the scattering's phase shifts, for any resonances, 2 runs: 68 to 83 s each on 16 vCPUs (AMD EPYC).", "HSE06 relaxation in VASP (65 atoms): 121 s on 16 vCPUs (Intel Xeon).", "HSE06 force constants in VASP (65 atoms): 1,353 s on 16 vCPUs (AMD EPYC).", "PBEsol relaxation in VASP, 5 runs (65 atoms): 20 to 201 s each on 16 vCPUs (AMD EPYC).", "PBEsol force constants in VASP, 2 runs (65 atoms): 225 to 314 s each on 16 vCPUs (AMD EPYC, Intel Xeon).", "PBEsol relaxation in VASP, 2 runs (65 atoms): 106 to 116 s each on 32 vCPUs (AMD EPYC, Intel Xeon).", "the T-matrix, and the Boltzmann equation in phono3py, with no result: 36 s on 16 vCPUs (AMD EPYC)."]}